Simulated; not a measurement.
{"formula": "YTiGe", "space_group": "P4/nmm", "property": "magnetic moments under pressure", "method": {"name": "r²SCAN, from cells of slightly less and more volume with the shape and atoms relaxed, at 0 K", "program": "dft", "known_error": "In our tests of r²SCAN on three strongly magnetic metals, the net moment's fall with pressure was within 12% of the measured one in two of them, but three times too small in YFe₂, and in 29 crystals whose d ln m/d ln V was 1 or more, another meta-GGA found no magnetic order in half, and typically differed by a factor of two in the rest."}, "notes": ["The remaining notes are on the crystal's structure and ground state.", "r²SCAN can give a metal moments that are too large, or that the real one lacks, and can choose the wrong order."], "caution": "The crystal's structure or ground state is in some doubt; see the notes after the results.", "structure": {"origin_choice": 2, "cell": {"a": 4.044, "c": 7.738}, "sites": [["Y", "2c", 0.25, 0.25, 0.3481], ["Ti", "2a", 0.75, 0.25, 0], ["Ge", "2c", 0.25, 0.25, 0.7594]], "relaxed_in": "r²SCAN", "starting_structure": "a measured one from the Crystallography Open Database"}, "values": {"log_moment_slope_with_log_volume": 0.41, "hydrostatic_bulk_modulus_GPa": 91.8}, "ground_state": {"method": "r²SCAN", "program": "dft", "energy_above_hull_meV_per_atom": 0, "magnetic_order": "ferromagnetic", "kind_of_order_is_decided_in_this_method": false}, "notes_on_the_results": {"notes": ["With 2% less and more volume (steps of 0.02 in ln V), and the shape and atoms relaxed, in the same magnetic order, the pressure changes by +1.92 and −1.75 GPa, which is a bulk modulus of 91.8 GPa. Each 1% of volume changes a by 0.32% and c by 0.36%.", "The integral of the spin density's size, which is 0.49 μB per atom, changes by −0.81% when squeezed and by +0.82% when stretched, so d ln m/d ln V is 0.41. The net moment changes by −0.002 and +0.004 μB per formula unit.", "The remaining notes are on the crystal's structure and ground state.", "The magnetic order is undecided, since the lowest states are too close to rank with confidence."]}, "run_times": {"this_property": ["r²SCAN relaxation in a fixed cell, 5 runs (6 atoms, 720 k-points, spin-polarised): from 11 s (2 steps) to 17 s (4 steps) on 16 vCPUs (AMD EPYC), summing to 71 s."]}}